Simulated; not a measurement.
{"formula": "CsNpBr4", "space_group": "Cmcm", "property": "band gap", "method": {"name": "HSE06, without phonons or spin–orbit coupling", "program": "dft", "known_error": "We have no test on such magnets, and in our tests on four magnetic dioxides of actinides HSE06 missed the measured gap by 0.3 eV on average."}, "notes": ["Whether the gap is direct is judged in the zone of the magnetic cell, which is twice as large as the crystal's primitive cell and folds its bands.", "Spin–orbit coupling, which is left out, splits a partly filled f shell, and may change this gap markedly.", "The remaining notes are on the crystal's structure and ground state.", "A partly filled 5f shell has several states in r²SCAN, and a calculation can end in one that is up to 0.1 eV per atom above the lowest, with another gap and another ranking of the magnetic orders.", "The ground state's moments on neptunium are the spins alone, without the orbital moments that spin–orbit coupling brings. The real moments on neptunium, and their order, may be quite different, or they may vanish.", "r²SCAN puts the filled 5f levels of neptunium too high and the empty ones too low, so the real gap may be much wider than r²SCAN's, as it was by 1.5 to 2 eV in our tests of three dioxides.", "r²SCAN+rVV10 can choose the wrong magnetic order, or give one to a crystal that really has none."], "caution": "The crystal's structure or ground state is in some doubt; see the notes after the results.", "values": {"band_gap_eV": 3.75, "gap_type": "indirect", "least_direct_gap_eV": 3.78, "band_gap_with_spin_orbit_eV": null}, "structure": {"cell": {"a": 5.867, "b": 20.478, "c": 7.986}, "sites": [["Cs", "4c", 0, 0.3565, 0.25], ["Np", "4c", 0, 0.105, 0.25], ["Br", "4a", 0, 0, 0], ["Br", "4c", 0, 0.5939, 0.25], ["Br", "8f", 0, 0.1954, -0.0089]], "relaxed_in": "r²SCAN+rVV10", "starting_structure": "a calculated one from the Alexandria database"}, "ground_state": {"method": "r²SCAN+rVV10", "program": "dft", "energy_above_hull_meV_per_atom": 83, "band_gap_eV": 1.92, "band_gap_with_spin_orbit_eV": 1.73, "magnetic_order": "antiferromagnetic", "kind_of_order_is_decided_in_this_method": false}, "notes_on_the_results": {"notes": ["HSE06 with spin–orbit coupling isn't set up here for magnets. The change that the coupling makes in r²SCAN+rVV10 would leave a gap of 3.57 eV, but what it does to this partly filled shell there needn't hold in HSE06.", "The remaining notes are on the crystal's structure and ground state.", "The crystal's relaxation moved far from the starting structure.", "The magnetic order is undecided, since the lowest states are too close to rank with confidence.", "The gap depends on the order: in r²SCAN+rVV10 and on the same k-points, another state, with a net moment of 4.0 μB per formula unit, has a gap that is 0.25 eV narrower.", "In its magnetic order, a distortion strains the crystal by up to 1.4% and shifts atoms by up to 0.06 Å, which is averaged out in the structure that is given.", "A run with spin–orbit coupling can settle in several states, so it was started both afresh and from the saved density of a run without the coupling. The start from the density gives the values with the coupling, since it ended 202 meV per Np atom below the fresh start, which had a gap of 1.37 eV. These starts can't rule out a still lower state. Each run that read the density was on the DFT code, and its time includes a repeat of the run that saved it."]}, "run_times": {"this_property": ["HSE06 single point with band energies, 2 runs (24 atoms, 8 k-points, bands at 5 k-points, spin-polarised): 8.3 to 17 min each on 32 vCPUs (AMD EPYC).", "PBEsol+U single point, 2 runs (24 atoms, 4 k-points, spin-polarised): 12 to 32 s each on 4 vCPUs (AMD EPYC).", "PBEsol+U single point (24 atoms, 4 k-points, spin-polarised): 72 s on 16 vCPUs (Intel Xeon).", "PBEsol+U search for the lowest filling of the orbitals (24 atoms, 4 k-points, spin-polarised, light settings): 3.9 min on 4 vCPUs (AMD EPYC).", "Together these used 14 vCPU-hours."]}}